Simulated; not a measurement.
{"formula": "Tl3Al2(PO4)3", "space_group": "Pnma", "property": "effective masses", "method": {"name": "r²SCAN without spin–orbit coupling or phonons, as the bare bands' conductivity masses, averaged over each edge's carriers at 300 K", "program": "The DFT code and BoltzTraP2 26.3.1"}, "notes": ["A carrier's mass is the harmonic mean over directions.", "The distance to the next band is the least at one k-point, among the states within 0.1 eV of the edge.", "Spin–orbit coupling on its heavy atoms can change the masses markedly.", "Coordinates of k are in the reciprocal axes of the conventional cell.", "The remaining notes are on the crystal's structure and ground state.", "A measured crystal that otherwise matches it is reported with a distortion to a lower symmetry, which the calculated one lacks.", "The gap in r²SCAN is typically 20 to 30% too narrow, by our tests.", "With spin–orbit coupling a gap in r²SCAN is usually too narrow, so it needn't be nearer the real one than the gap without."], "caution": "Some of these results are doubtful; see the notes after them.", "values": {"electron_mass_mₑ": 0.83, "electron_masses_by_direction_mₑ": {"along a": 0.49, "along c": 0.76, "along b": 4.0}, "electron_density_of_states_mass_mₑ": 1.6, "effective_density_of_conduction_states_at_300_K_per_cm3": 5.1e+19, "conduction_bottom_at": "near k = (0.3, 0, 0)", "distance_to_the_next_conduction_band_eV": 0.0, "hole_mass_mₑ": 4.8, "hole_masses_by_direction_mₑ": {"along a": 1.9, "along b": 16, "along c": 40}, "hole_density_of_states_mass_mₑ": 9.0, "effective_density_of_valence_states_at_300_K_per_cm3": 6.8e+20, "valence_top_at": "near k = (0.4, 0, 0)", "distance_to_the_next_valence_band_eV": 0.0}, "structure": {"cell": {"a": 6.124, "b": 17.843, "c": 10.421}, "sites": [["Tl", "4c", 0.2237, 0.25, 0.1427], ["Tl", "8d", 0.2319, 0.1417, 0.8415], ["Al", "8d", 0.239, 0.5827, 0.917], ["P", "4c", 0.2322, 0.25, 0.5048], ["P", "8d", 0.2485, 0.54, 0.6269], ["O", "4c", 0.0217, 0.25, 0.5837], ["O", "4c", 0.4395, 0.25, 0.5869], ["O", "8d", 0.0416, 0.5739, 0.57], ["O", "8d", 0.0685, 0.096, 0.0934], ["O", "8d", 0.2027, 0.5377, 0.0697], ["O", "8d", 0.2329, 0.5285, 0.7723], ["O", "8d", 0.2349, 0.1823, 0.4109]], "relaxed_in": "r²SCAN", "starting_structure": "a measured one from the Crystallography Open Database"}, "ground_state": {"method": "r²SCAN", "program": "dft", "energy_above_hull_meV_per_atom": 0, "magnetic_order": "none"}, "notes_on_the_results": {"notes": ["The remaining notes are on the crystal's structure and ground state.", "The crystal's relaxation began in space group Pna2_1 with 80 atoms in the primitive cell, and ended within 0.03 Å of the higher symmetry of space group Pnma.", "The ground state's band edges weren't searched for again with spin–orbit coupling, so its gap with that may be too wide."], "on_the_method": {"known_error": "We have no test on bands as narrow as its holes', whose masses depend strongly on the functional, and whose real carriers often hop as small polarons."}}, "run_times": {"this_property": ["r²SCAN single point with band energies, 7 runs (80 atoms, 12 k-points): from 33 s (bands at 2 k-points) to 9.5 min (bands at 320 k-points) on 16 vCPUs (Intel Xeon), summing to 31 min.", "BoltzTraP2, band interpolation and Boltzmann transport (80 atoms, 20 bands, 403 irreducible k-points): 6 s on 4 vCPUs (AMD EPYC).", "Together these used 8.3 vCPU-hours."]}}